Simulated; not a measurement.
{"formula": "Li4CrSnO6", "space_group": "C2", "property": "refractive index and optical absorption", "method": {"name": "r²SCAN+U by independent particles, moved to HSE06's gap, without excitons, local fields, phonons or spin–orbit coupling", "program": "dft", "known_error": "We have no test on magnets, and in our tests on 54 other crystals with direct gaps over 1.2 eV, it missed the refractive index measured below the gap by 3% on average."}, "notes": ["The onsets share the error of HSE06's gap. In our tests on 44 magnetic insulators of 3d metals, HSE06 missed the measured gap, mostly an edge of absorption, by 0.7 eV on average, and was usually too wide.", "Coordinates of k are in the reciprocal axes of the conventional cell.", "The remaining notes are on the crystal's structure and ground state.", "r²SCAN+U can choose the wrong magnetic order, or give one to a crystal that really has none."], "caution": "Some of these results are doubtful; see the notes after them.", "structure": {"cell": {"a": 5.162, "b": 8.905, "c": 5.115, "beta": 109.36}, "sites": [["Li", "2a", 0, 0, 0], ["Li", "2a", 0, 0.3014, 0], ["Li", "2a", 0, 0.6835, 0], ["Li", "2b", 0, 0.8246, 0.5], ["Cr", "2b", 0, 0.1576, 0.5], ["Sn", "2b", 0, 0.4971, 0.5], ["O", "4c", 0.2188, 0.3231, 0.73], ["O", "4c", 0.2343, 0.0184, 0.729], ["O", "4c", 0.2403, 0.1572, 0.2686]], "relaxed_in": "r²SCAN+U (U = 1 eV on Cr)", "starting_structure": "a calculated one from the Open Quantum Materials Database"}, "values": {"refractive_index_at_long_wavelengths": 1.98, "electronic_permittivity": 3.91, "refractive_index_at_589_nm": 2.06, "refractive_index_at_589_nm_by_polarisation": {"at 15° from c": 1.92, "at 35° from a": 2.09, "along b": 2.15}, "birefringence_at_long_wavelengths": 0.167, "birefringence_at_589_nm": 0.229, "abbe_number": null, "onset_of_direct_absorption_at_1_per_μm_eV": 2.66, "onset_above_band_gap_eV": 0.11, "onset_of_direct_absorption_at_10_per_μm_eV": 3.05, "direct_absorption_at_589_nm_per_μm": 0, "efficiency_of_an_ideal_solar_cell_0.5_μm_thick_by_direct_absorption_percent": 8.5}, "ground_state": {"method": "r²SCAN+U", "program": "dft", "energy_above_hull_meV_per_atom": 36, "magnetic_order": "ferromagnetic", "kind_of_order_is_decided_in_this_method": false}, "notes_on_the_results": {"notes": ["Every transition is moved up by 1.65 eV, which makes the least direct gap 2.59 eV, as in HSE06. The band gap in HSE06 is 2.55 eV, and without phonons nothing is absorbed between the two.", "The transition across r²SCAN+U's least direct gap, at a point near k = (0.53, 0, −0.58), is weak: its Kane energy 2|p|²/m is 0.01 eV, as a mean over polarisations. No transition at that point up to 3.0 eV higher has a mean Kane energy of 1 eV.", "Some polarisation reaches 1 per μm at 2.60 eV, and at 2.97 eV all of them do, a spread of 0.37 eV. The first polarisation lies nearly perpendicular to the bc plane and the last at 6° from c, 89° apart.", "Up to 10 eV, the mean ε₂, smoothed by 0.1 eV, has peaks of 1.3 at 3.1 eV, 1.1 at 3.9 eV and 5.4 at 7.7 eV.", "The mean index rises by 0.1071 from 656 to 486 nm, for an Abbe number of 9.9, which doesn't count, since the crystal absorbs at or near those wavelengths.", "Sunlight (AM1.5G) offers 5.6 mA/cm² above the band gap of 2.55 eV, of which a film 500 nm thick on a mirror, with no reflection at its front, absorbs 4.1. With only the radiative loss of a perfect absorber with that gap, a film's efficiency would be 8.5%. That is as uncertain as the absorption near the edge.", "The shift exceeds the gap that it corrects, so the strength of the absorption near the edge is uncertain. Where that absorption is strong, the index is uncertain too, even at long wavelengths. In a magnet one shift for all transitions is crude, and those within an ion's own shell, which colour many such crystals, are missing.", "The remaining notes are on the crystal's structure and ground state.", "The magnetic order is undecided, since the lowest states are too close to rank with confidence.", "The gap depends on the order: in r²SCAN+U and on the same k-points, another state, with opposed spins and no net moment, has a gap that is 0.20 eV wider.", "In our tests on oxides of tetravalent or pentavalent Cr, so narrow a gap in r²SCAN with a U was typically a quarter of HSE06's. So it may be several times too narrow, though the only one that we could set against measurement was too wide."]}, "run_times": {"this_property": ["HSE06 single point with band energies (12 atoms, 4×4×4 k-mesh, bands at 3 k-points, spin-polarised): 21 s on 16 vCPUs (AMD EPYC).", "r²SCAN+U single point with independent-particle optics (12 atoms, 8×8×8 k-mesh, 73 bands, k·p interpolation between the k-points, spin-polarised): 33 s on 16 vCPUs (AMD EPYC).", "r²SCAN+U single point with independent-particle optics (12 atoms, 8×8×8 k-mesh, 1 k-point for the optics, 20 empty bands, spin-polarised): 38 s on 16 vCPUs (AMD EPYC).", "Together these used 25 vCPU-minutes."]}}